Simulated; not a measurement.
{"formula": "YAgAl3", "space_group": "I4mm", "property": "relaxed structure and formation energy", "method": {"name": "r²SCAN", "program": "dft", "known_error": "On alloys and other crystals with few anions or none in our tests, it missed measured formation enthalpies by 0.05 eV per atom and volumes by 1.5% on average. Its competing phases and elements may have used any of our builds. Put on one zero, their energies agreed within 0.13 meV per atom in nine of ten, but about one magnetic run in fifty ended in another state."}, "notes": ["A learned potential took the relaxation's first steps, and DFT finished it. No distortion of lower symmetry was looked for, except any that an order of spins or orbitals brings, so the crystal may be unstable against one.", "The hull is built from a list of measured and predicted phases of these elements, in the same method. Most of those were relaxed by a learned potential and then loosely by DFT, which in a few left the potential's cell as it was.", "In our tests the cohesive energies of 22 transition metals missed by 0.4 eV per atom on average, and a compound carries its elements' errors in proportion.", "The states at the Fermi level are averaged over about 0.1 eV.", "A label such as Al1 counts that element's sites, in the structure's order.", "The formation energy is relative to hcp Y (ferromagnetic in r²SCAN, unlike the real metal; the moments lower that metal by about 40 meV per Y atom), fcc Ag and fcc Al."], "caution": "Some of these results are doubtful; see the notes after them.", "structure": {"cell": {"a": 4.158, "c": 11.331}, "sites": [["Y", "2a", 0, 0, 0], ["Ag", "2a", 0, 0, 0.3726], ["Al", "2a", 0, 0, 0.5909], ["Al", "4b", 0, 0.5, 0.2369]], "relaxed_in": "r²SCAN", "before_relaxation": {"source": "a calculated one from the Alexandria database", "space_group": "I4mm", "cell": {"a": 4.169, "c": 11.437}, "sites": [["Y", "2a", 0, 0, 0], ["Ag", "2a", 0, 0, 0.374], ["Al", "2a", 0, 0, 0.5919], ["Al", "4b", 0, 0.5, 0.2367]]}}, "values": {"formation_energy_eV_per_atom": -0.404, "energy_above_hull_meV_per_atom": 4, "cohesive_energy_eV_per_atom": 3.96, "band_gap_eV": 0.0, "states_at_fermi_level_per_eV_per_atom": 0.2, "unenhanced_sommerfeld_coefficient_mJ_per_K2_per_mol_of_atoms": 0.46, "density_g_per_cm3": 4.71, "volume_Å3_per_atom": 19.59, "magnetic_order": "none", "dimensions_of_bonding": 3, "is_polar": true, "nearest_neighbours_Å": {"Ag–Al": 2.47, "Y–Al": 3.12}, "neighbours": {"Y": "12 Al (4 at 3.12, 4 at 3.40 and 4 at 3.63 Å) and 4 Ag at 3.28 Å", "Ag": "5 Al (1 at 2.47 and 4 at 2.59 Å) and 4 Y at 3.28 Å", "Al1": "1 Ag at 2.47 Å, 4 Al at 2.66 Å and 4 Y at 3.12 Å", "Al2": "2 Ag at 2.59 Å, 6 Al (2 at 2.66 and 4 at 2.94 Å) and 4 Y (2 at 3.40 and 2 at 3.63 Å)"}, "lowest_mixture_of_other_formulas": [{"formula": "Y3Ag2Al7", "space_group": "R-3m", "share_of_atoms": 0.6, "formation_energy_eV_per_atom": -0.5, "structure_is_by_analogy": true}, {"formula": "YAg2Al3", "space_group": "P6/mmm", "share_of_atoms": 0.3, "formation_energy_eV_per_atom": -0.36, "structure_is_by_analogy": true}, {"formula": "Al", "share_of_atoms": 0.1}], "energy_above_that_mixture_meV_per_atom": 4}, "notes_on_the_results": {"notes": ["Learned potentials relaxed some other structures of this formula and put them higher, and DFT didn't calculate them, so one may still be lower. The nearest is in space group I-4m2, and is estimated to lie about 35 meV per atom higher.", "The relaxed crystal is itself among the listed phases, one built by analogy with a form of CeAgAl₃.", "No lower state came from starting with parallel spins."]}, "run_times": {"relaxation_and_ground_state": ["The learned potential PET-MAD, first guess at the structure, which DFT may not use (5 atoms): 12 s on 4 vCPUs (AMD EPYC).", "r²SCAN single point, 5 runs (5 atoms): from 4 s to 9 s (both of those: 400 k-points, spin-polarised, light settings) on 4 vCPUs (AMD EPYC), summing to 30 s.", "r²SCAN relaxation (5 atoms, 400 k-points, 7 steps): 12 s on 4 vCPUs (AMD EPYC).", "r²SCAN single point with band energies (5 atoms, 512 k-points, bands at 187 k-points): 12 s on 4 vCPUs (AMD EPYC).", "Together these used 4.4 vCPU-minutes."]}}